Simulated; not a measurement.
{"formula": "Zn2PI", "space_group": "I-42d", "property": "electric field gradients and quadrupole couplings", "method": {"name": "r²SCAN+rVV10", "program": "dft", "known_error": "In our tests on 74 crystals, 83 quadrupole couplings of various elements lay typically 10% from the measured ones, and within 25% four times in five, though small ones can be far off."}, "notes": ["The gradients are for atoms at rest. Vzz is the tensor's principal value of largest size. A coupling is the size of eQVzz/h, for the isotope's tabulated quadrupole moment Q (Stone, IAEA, INDC(NDS)-0833, 2021).", "Spin–orbit coupling is left out, which can move the gradients at and beside I. In our tests it moved some heavy elements' by next to nothing, and Bi's in Bi₂Se₃ by over half.", "The remaining notes are on the crystal's structure and ground state.", "The gap in r²SCAN+rVV10 is typically 20 to 30% too narrow, by our tests.", "With spin–orbit coupling a gap in r²SCAN+rVV10 is usually too narrow, so it needn't be nearer the real one than the gap without."], "structure": {"cell": {"a": 5.904, "c": 11.578}, "sites": [["Zn", "8d", 0.1627, 0.25, 0.125], ["P", "4a", 0, 0, 0], ["I", "4b", 0, 0, 0.5]], "relaxed_in": "r²SCAN+rVV10", "starting_structure": "a calculated one from the Open Quantum Materials Database"}, "values": {"sites": {"Zn": {"Vzz_1e21_V_per_m2": -14.3, "asymmetry": 0.33, "isotope": "67Zn", "quadrupole_coupling_size_MHz": 42.3, "highest_NQR_line_MHz": 12.4}, "P": {"Vzz_1e21_V_per_m2": 0.5, "asymmetry": 0.0}, "I": {"Vzz_1e21_V_per_m2": -7.33, "asymmetry": 0.0, "Vzz_axis": "along c", "isotope": "127I", "quadrupole_coupling_size_MHz": 122, "highest_NQR_line_MHz": 36.6}}}, "ground_state": {"method": "r²SCAN+rVV10", "program": "dft", "energy_above_hull_meV_per_atom": 0, "magnetic_order": "none"}, "notes_on_the_results": {"notes": ["By Löwdin's projections, I's p orbital along the axis of Vzz holds 1.88 electrons, and the two across it 1.85 each on average. These counts move charge from anions to cations, so they compare only between sites with like neighbours, and to about 0.03 electron. In our tests an imbalance of under 0.2 electron followed the gradient poorly."]}, "run_times": {"this_property": ["r²SCAN+rVV10 single point with electric field gradients (8 atoms, 200 k-points): 41 s on 4 vCPUs (Intel Xeon).", "r²SCAN+rVV10 single point (8 atoms, 200 k-points): 43 s on 4 vCPUs (Intel Xeon).", "Together these used 5.6 vCPU-minutes."]}}